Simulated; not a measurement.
{"formula": "Sc2MgNb", "space_group": "P4/mmm", "property": "Bader charges", "method": {"name": "r²SCAN, with Bader's analysis of the density", "program": "our DFT code", "known_error": "In our tests on over 100 crystals, our DFT code's and VASP's mean charges of an element differed by 0.01 e in the median, and by about 0.3 e at most, in perchlorates, where our DFT code's match a calculation with all the electrons."}, "notes": ["A Bader charge is not an oxidation state: in a salt it's usually smaller, and in an alloy it also counts how the atoms share the space.", "Our own script averages the atoms' charges, and gives any maximum of the density on a bond between two like atoms of a non-metal or metalloid to those atoms.", "Electrons between the atoms, as in an electride, count as an atom's unless the density has a maximum there."], "values": {"mean_charges_e": {"Sc": 1.07, "Mg": -0.51, "Nb": -1.62}, "mean_basin_volumes_Å3": {"Sc": 15.1, "Mg": 26.6, "Nb": 31.2}}, "structure": {"cell": {"a": 3.037, "c": 9.547}, "sites": [["Sc", "2g", 0, 0, 0.2701], ["Mg", "1c", 0.5, 0.5, 0], ["Nb", "1d", 0.5, 0.5, 0.5]], "relaxed_in": "r²SCAN", "starting_structure": "a calculated one from the Alexandria database"}, "ground_state": {"method": "r²SCAN", "program": "our DFT code", "energy_above_hull_meV_per_atom": 78, "magnetic_order": "none"}, "run_times": {"this_property": ["Our DFT code, r²SCAN single point with Bader charges (4 atoms, 2,420 k-points): 18 s on 4 vCPUs (Intel Xeon)."]}}